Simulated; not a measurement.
{"material": "amorphous SiO₂/largely crystalline HfO₂ with an oxide layer of 50% La and 50% Na", "family": "dipole layers between amorphous silica and largely crystalline hafnia", "design": {"dopant": "Na", "codopant": "La", "share": 50}, "added_cations_1e14_per_cm2": {"La": 3.63, "Na": 3.63}, "method": "Learned potentials made this structure. NEP89 quenched the two films, and PET-MAD relaxed them, and then, with every mass set to 25 u, melted the middle of the stack at 5000 K, held it at 3200 K for 4.5 ps, cooled it to 1400 K in 9 ps and then to 100 K, and relaxed it. r²SCAN at 500 eV (PAW, Γ point, dipole correction) then relaxed it for up to 12 steps, towards 0.12 eV/Å. Atoms tagged 0 stayed where the potentials put them, and those tagged 2 moved as one body. The undoped stacks' and crystalline oxides' values were calculated beforehand in the DFT code, with the same PAW files. A threshold shift is the vacuum step of a blank, which is the same stack with a layer of HfO₂, less this stack's.", "check_against_measurements": "This method missed its check: for six elements, differences between mean shifts were 0.32 V off, where 0.25 was allowed and predicting no change gives 0.44. That supports a large change's direction, and not its size. The other quantities are unchecked. No measured shift was compared for Na.", "limits": "There is no silicon channel, gate metal or fixed charge, and the layer was put at the interface by hand. The potentials have no explicit long-range electrostatics. PET-MAD's energies favour large dipoles more than r²SCAN's do, so it probably exaggerates differences between layers. The slab's free faces can set its gap. The melt's height is fixed by an assumed volume for each oxide, which the added thickness mostly repeats.", "note": "This is one small glass. Its step scatters from glass to glass by 0.6 to 1.2 V, depending on the layer, so only the mean of many is a prediction. A state's shares are as the DFT code divides it among the atoms, and another division would give other shares.", "zero_of_the_shifts": "The blank only adds HfO₂ to HfO₂, which should shift nothing, yet its vacuum step lies 0.26 ± 0.05 V from that of the stack with no layer, for an unknown cause. So the zero of these shifts is unsure by about that much, and those from the blank were mostly more negative than the measured ones.", "threshold_shift_of_all_cells_V": {"mean": -1.167, "standard_error": 0.083, "cells": 125, "mean_from_the_stack_with_no_layer": -0.897}, "r2SCAN": {"vacuum_step_hafnia_less_silica_eV": -2.865, "slab_gap_eV": 1.034, "highest_filled_state_shares": {"O": 0.94, "Si": 0.05, "Hf": 0.0, "Na": 0.01, "La": 0.0}, "lowest_empty_state_shares": {"O": 0.4, "Si": 0.0, "Hf": 0.59, "Na": 0.0, "La": 0.01}, "threshold_shift_V": 1.981, "largest_force_left_eV_per_angstrom": 0.257, "dopants": {"La": {"effective_coordination_number": 5.95, "oxygen_bond_angstrom": 2.483, "share_of_its_oxygens_on_Si": 0.32, "share_of_its_oxygens_on_Hf": 0.74}, "Na": {"effective_coordination_number": 3.32, "oxygen_bond_angstrom": 2.283, "share_of_its_oxygens_on_Si": 0.83, "share_of_its_oxygens_on_Hf": 0.25}}, "Si_O_Si_bridges": 43, "oxygens_on_one_Si": 10, "O_O_bonds": 0}, "structure_from_the_learned_potentials": {"cell_angstrom": [10.5, 10.5, 29.0], "elements": "O Si O O O O Si O O O Si O O Si O O Si Si Si O O Si O O O Si Si O Si O O O Si O O Si Si O O Si O Si O Si O O O O Si Si O O Si O O Si O O Si O O O O O O O Si O O O Si O O O Hf O O O O O Hf O O Hf O O Hf O O O Hf O O O Hf O O O Hf O Hf O O O O O O O O O O O Hf O O Hf Hf Hf O O Hf O O Hf Hf Hf Hf Hf Hf Hf O O O Hf Hf Hf O O O O O O Hf O Na O O La La Na O Na Na O O O O La La O", "tags": "0100100010110011011101001011001101001001100010000001001000010111011011111122122211121122122121122121112221121222221121222221212221111111211112121111111111111111", "positions_angstrom": [[7.891, 5.193, 6.447], [9.338, 1.774, 10.52], [6.822, 0.282, 8.177], [1.609, 0.13, 8.127], [9.684, 3.357, 10.989], [0.536, 1.276, 6.006], [8.693, 3.921, 7.111], [8.406, 7.182, 8.148], [6.118, 1.681, 12.249], [0.491, 7.145, 8.041], [9.002, 4.644, 10.2], [7.827, 1.826, 9.981], [2.058, 3.404, 5.497], [9.74, 7.282, 9.087], [9.831, 6.05, 10.202], [6.748, 8.578, 10.098], [4.563, 2.6, 8.386], [5.275, 0.395, 11.714], [6.959, 2.577, 13.354], [7.527, 4.96, 10.777], [5.439, 8.671, 7.88], [9.808, 9.293, 11.479], [3.94, 5.146, 5.358], [1.858, 6.798, 5.768], [2.936, 3.288, 12.233], [4.308, 0.776, 6.057], [6.402, 5.256, 11.863], [1.765, 1.599, 10.446], [6.03, 9.64, 9.031], [7.02, 7.79, 5.974], [2.063, 7.301, 15.714], [5.064, 7.568, 17.78], [7.302, 1.797, 8.443], [9.838, 8.646, 9.968], [4.41, 7.724, 5.613], [0.564, 7.515, 6.444], [6.849, 8.408, 11.715], [9.622, 7.086, 5.816], [4.414, 2.258, 5.308], [3.127, 2.104, 11.153], [9.592, 0.461, 11.435], [1.221, 1.483, 8.93], [6.127, 2.892, 8.484], [3.434, 6.524, 6.094], [4.882, 4.984, 11.428], [3.928, 3.719, 7.431], [5.436, 10.142, 5.7], [4.317, 1.161, 7.649], [8.194, 6.815, 6.568], [3.628, 3.622, 5.842], [8.135, 2.38, 7.159], [6.303, 2.23, 14.833], [0.884, 2.815, 6.426], [3.536, 6.479, 7.704], [10.128, 1.474, 9.144], [1.424, 10.497, 6.506], [8.848, 4.271, 8.672], [2.868, 0.084, 5.769], [5.616, 8.594, 6.264], [8.682, 3.553, 15.922], [0.703, 9.109, 6.187], [6.507, 6.874, 12.302], [3.734, 0.839, 11.995], [5.232, 0.081, 10.11], [10.112, 3.799, 6.338], [3.989, 2.643, 9.897], [3.523, 4.849, 12.415], [1.507, 2.741, 7.943], [4.048, 4.927, 13.965], [8.356, 8.79, 12.174], [1.734, 5.825, 16.267], [2.463, 5.895, 11.932], [4.88, 9.986, 18.792], [3.025, 4.923, 16.67], [10.067, 0.684, 22.162], [8.319, 10.068, 21.875], [10.164, 0.548, 20.028], [6.567, 9.746, 23.687], [8.318, 7.344, 21.683], [8.314, 2.094, 21.676], [1.13, 9.18, 19.897], [6.22, 3.181, 19.286], [0.528, 3.209, 19.121], [4.816, 8.598, 23.264], [6.802, 0.811, 20.088], [6.324, 8.448, 15.404], [1.316, 8.6, 23.268], [1.315, 4.821, 21.878], [8.722, 7.11, 17.591], [4.816, 10.068, 21.873], [8.316, 3.345, 23.262], [8.476, 4.621, 18.499], [8.317, 4.819, 21.876], [3.509, 2.722, 18.448], [8.15, 2.997, 19.628], [3.067, 2.053, 23.631], [3.071, 7.304, 23.64], [7.068, 8.634, 19.698], [6.566, 5.933, 22.167], [2.966, 0.78, 20.035], [8.296, 6.953, 19.535], [0.514, 5.147, 15.369], [4.814, 4.82, 21.876], [6.563, 7.305, 23.635], [6.565, 2.053, 23.63], [10.048, 5.954, 20.138], [1.286, 10.08, 18.16], [4.812, 7.345, 21.68], [6.713, 4.27, 13.156], [4.814, 2.094, 21.676], [10.063, 2.052, 23.634], [1.316, 10.069, 21.875], [3.066, 0.684, 22.161], [1.313, 7.347, 21.685], [1.788, 1.666, 16.65], [8.32, 10.195, 19.208], [8.318, 8.597, 23.266], [4.932, 8.205, 19.66], [3.065, 9.746, 23.688], [1.313, 2.096, 21.678], [4.815, 3.345, 23.262], [10.068, 9.744, 23.691], [10.064, 7.302, 23.644], [7.068, 2.691, 16.659], [10.066, 5.935, 22.17], [1.644, 1.613, 18.641], [1.314, 3.347, 23.264], [6.568, 0.682, 22.16], [3.065, 5.935, 22.168], [5.4, 9.639, 16.829], [8.132, 6.313, 15.315], [9.786, 9.267, 15.38], [9.711, 8.575, 19.564], [8.258, 8.302, 16.034], [1.14, 5.025, 19.454], [4.895, 1.446, 19.332], [6.565, 4.493, 23.689], [7.592, 9.761, 17.336], [2.971, 5.538, 20.005], [5.554, 1.339, 17.276], [8.347, 1.746, 18.173], [10.065, 4.492, 23.692], [9.31, 5.277, 16.612], [3.064, 4.493, 23.691], [1.235, 7.097, 13.266], [0.778, 5.877, 17.676], [5.815, 9.5, 12.392], [3.7, 2.595, 15.919], [5.675, 6.097, 15.083], [10.024, 3.675, 13.808], [8.483, 2.233, 13.284], [2.768, 6.221, 9.648], [9.115, 0.181, 13.723], [5.828, 4.256, 16.629], [6.454, 6.14, 20.021], [0.462, 8.996, 12.488], [3.838, 10.207, 15.839], [1.585, 9.593, 15.908], [4.789, 4.976, 18.662], [2.918, 8.353, 19.775]]}, "structure_after_r2SCAN": {"cell_angstrom": [10.5, 10.5, 29.0], "elements": "O Si O O O O Si O O O Si O O Si O O Si Si Si O O Si O O O Si Si O Si O O O Si O O Si Si O O Si O Si O Si O O O O Si Si O O Si O O Si O O Si O O O O O O O Si O O O Si O O O Hf O O O O O Hf O O Hf O O Hf O O O Hf O O O Hf O O O Hf O Hf O O O O O O O O O O O Hf O O Hf Hf Hf O O Hf O O Hf Hf Hf Hf Hf Hf Hf O O O Hf Hf Hf O O O O O O Hf O Na O O La La Na O Na Na O O O O La La O", "tags": "0100100010110011011101001011001101001001100010000001001000010111011011111122122211121122122121122121112221121222221121222221212221111111211112121111111111111111", "positions_angstrom": [[7.891, 5.193, 6.447], [9.321, 1.805, 10.557], [6.822, 0.282, 8.177], [1.609, 0.13, 8.127], [9.7, 3.399, 10.96], [0.536, 1.276, 6.006], [8.693, 3.921, 7.111], [8.406, 7.182, 8.148], [5.934, 1.798, 11.994], [0.491, 7.145, 8.041], [8.978, 4.665, 10.192], [7.822, 1.821, 9.982], [2.058, 3.404, 5.497], [9.74, 7.282, 9.087], [9.82, 6.066, 10.209], [6.851, 8.648, 10.054], [4.563, 2.6, 8.386], [5.217, 0.402, 11.617], [6.783, 2.728, 13.069], [7.488, 5.027, 10.717], [5.439, 8.671, 7.88], [9.842, 9.318, 11.504], [3.94, 5.146, 5.358], [1.858, 6.798, 5.768], [3.05, 3.2, 12.274], [4.308, 0.776, 6.057], [6.257, 5.348, 11.683], [1.738, 1.606, 10.461], [6.03, 9.64, 9.031], [7.02, 7.79, 5.974], [1.667, 7.608, 15.174], [4.546, 7.71, 17.267], [7.302, 1.797, 8.443], [9.901, 8.633, 10.009], [4.41, 7.724, 5.613], [0.564, 7.515, 6.444], [6.886, 8.44, 11.647], [9.622, 7.086, 5.816], [4.414, 2.258, 5.308], [3.125, 2.041, 11.137], [9.579, 0.462, 11.472], [1.221, 1.483, 8.93], [6.127, 2.892, 8.484], [3.434, 6.524, 6.094], [4.742, 5.101, 11.198], [3.928, 3.719, 7.431], [5.436, 10.142, 5.7], [4.317, 1.161, 7.649], [8.194, 6.815, 6.568], [3.628, 3.622, 5.842], [8.135, 2.38, 7.159], [6.131, 2.283, 14.515], [0.884, 2.815, 6.426], [3.536, 6.479, 7.704], [10.128, 1.473, 9.186], [1.424, 10.497, 6.506], [8.848, 4.271, 8.672], [2.868, 0.084, 5.769], [5.616, 8.594, 6.264], [8.324, 3.801, 15.373], [0.703, 9.109, 6.187], [6.345, 6.96, 12.146], [3.658, 0.722, 11.962], [5.112, -0.006, 10.056], [10.112, 3.799, 6.338], [3.982, 2.596, 9.897], [3.364, 4.866, 12.116], [1.507, 2.741, 7.943], [3.737, 5.175, 13.674], [8.403, 8.712, 12.159], [1.294, 6.17, 15.802], [2.138, 5.621, 11.505], [4.294, 10.261, 18.201], [2.586, 5.292, 16.23], [9.474, 0.99, 21.629], [7.726, 10.373, 21.342], [9.563, 0.88, 19.545], [5.974, 10.051, 23.154], [7.725, 7.65, 21.15], [7.722, 2.4, 21.143], [0.604, 9.728, 19.197], [5.626, 3.47, 18.843], [0.193, 3.585, 18.386], [4.223, 8.904, 22.732], [6.18, 1.099, 19.584], [5.913, 8.815, 14.986], [0.723, 8.906, 22.735], [0.723, 5.127, 21.345], [8.243, 7.336, 17.133], [4.223, 10.374, 21.34], [7.723, 3.651, 22.729], [7.835, 4.72, 17.772], [7.724, 5.125, 21.343], [3.089, 2.96, 17.74], [7.532, 3.372, 19.2], [2.475, 2.359, 23.099], [2.478, 7.61, 23.107], [6.462, 8.964, 19.192], [5.974, 6.239, 21.634], [2.332, 1.11, 19.425], [7.713, 7.362, 19.041], [0.12, 5.464, 14.865], [4.221, 5.126, 21.344], [5.97, 7.611, 23.102], [5.973, 2.359, 23.097], [9.371, 6.142, 19.587], [0.739, 10.548, 17.414], [4.22, 7.651, 21.147], [6.441, 4.356, 12.97], [4.221, 2.4, 21.143], [9.47, 2.358, 23.102], [0.723, 10.375, 21.342], [2.473, 0.99, 21.628], [0.72, 7.653, 21.153], [1.377, 2.174, 15.748], [7.779, 10.549, 18.761], [7.725, 8.903, 22.733], [4.315, 8.48, 19.075], [2.472, 10.052, 23.155], [0.72, 2.402, 21.145], [4.222, 3.651, 22.729], [9.475, 10.05, 23.158], [9.471, 7.608, 23.111], [6.742, 3.056, 16.302], [9.473, 6.241, 21.637], [1.248, 2.03, 17.725], [0.722, 3.653, 22.731], [5.975, 0.988, 21.627], [2.472, 6.241, 21.636], [4.964, 10.115, 16.288], [7.661, 6.626, 14.855], [9.317, 9.562, 14.922], [9.188, 8.934, 19.026], [7.826, 8.605, 15.64], [0.587, 5.394, 18.932], [4.325, 1.708, 18.807], [5.973, 4.799, 23.157], [7.162, 10.086, 16.885], [2.419, 5.883, 19.483], [5.179, 1.647, 16.808], [7.842, 2.045, 17.814], [9.473, 4.798, 23.159], [8.859, 5.563, 16.048], [2.471, 4.799, 23.159], [0.843, 6.797, 12.827], [0.293, 6.279, 17.163], [5.966, 9.632, 12.335], [3.46, 2.955, 15.178], [5.175, 6.523, 14.826], [10.016, 3.419, 13.806], [8.298, 2.357, 12.891], [2.332, 5.997, 9.301], [8.136, 0.241, 13.374], [5.367, 4.514, 16.116], [5.934, 6.404, 19.503], [0.518, 9.046, 12.533], [3.441, 10.629, 15.231], [1.138, 9.844, 14.886], [4.228, 5.24, 18.128], [2.318, 8.736, 19.201]]}, "run_times": ["melt and quench of 2 cells with the learned potential PET-MAD, 64 runs (160 atoms): 2,275 to 6,032 s each on 4 vCPUs (AMD EPYC, Intel Xeon).", "r²SCAN relaxation, 125 runs (160 atoms): 146 to 963 s each on 16 vCPUs (AMD EPYC, Intel Xeon).", "HSE06 single point, 4 runs (160 atoms): 442 to 851 s each on 16 vCPUs (AMD EPYC, Intel Xeon)."]}